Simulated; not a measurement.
{"step": "O–H → H on another O, sought towards the channel's middle, in a cell of charge +1", "site": "one of the stack's own O atoms", "place": "6.4 Å into the amorphous In₃GaZn₂O₈ from interface 1, amorphous In₃GaZn₂O₈ under amorphous HfO₂", "stack": "amorphous HfO₂ on amorphous In₃GaZn₂O₈", "series": ["a proton's hop in amorphous In₃GaZn₂O₈, towards the channel's middle, in a stack of amorphous HfO₂ on amorphous In₃GaZn₂O₈, by its depth at interface 1, amorphous In₃GaZn₂O₈ under amorphous HfO₂"], "model": "The clean cell has 260 atoms and is 11.0 × 11.0 Å in the plane. It repeats 14 Å of amorphous In₃GaZn₂O₈ and 12 Å of amorphous HfO₂, with no vacuum. The periodic stack has 14 Å of amorphous In₃GaZn₂O₈ and 12 Å of amorphous HfO₂, with two abrupt interfaces and no hydrogen. Both glasses were melted and quenched together, with walls to keep their cations from mixing, on the learned potential NEP89, and then annealed on the learned potential PET-MAD, while a restraint kept the layers from polarising along the normal. This one was chosen from 8 that r²SCAN relaxed, by their energies, gaps, built-in fields and odd coordinations. It was quenched as InGaZnO₄, and In then replaced half of the Ga, evenly in depth and on the sites with more neighbours. r²SCAN aged it by keeping whichever of 812 local disturbances lowered it, and relaxed its atoms and its period at a fixed area. The glass rearranged on that replacement, with atoms moving by up to 2.3 Å, so a site may have other neighbours than in the InGaZnO₄ stack. The disorder of so small a cell leaves a built-in field of about 0.4 V/nm in the amorphous In₃GaZn₂O₈, in r²SCAN. It is one model of many possible local structures.", "method": "Plane-wave PAW DFT in our DFT code, with waves that fade out about a cutoff of 510 eV and end at 561, the one k-point (¼, ¼, ¼) and 0.01 eV of Gaussian smearing. A model of springs sketched routes for this step, with its possible partners and the sides from which they meet. A learned potential followed those, and proposed 2 routes. The meta-GGA r²SCAN took a single point at each one's top, and relaxed the ends of the lowest 1, with all atoms free in a fixed lattice. It ran a climbing-image nudged elastic band of five inner images on 1 of them. The screened hybrid HSE06 then relaxed that route's ends and band again. The values in the double range-separated hybrid HISS are single points on HSE06's structures. A charge's periodic images are removed by this study's own solution of Komsa and Pasquarello's model for layered dielectrics. A band edge is the bulk's in the same functional, lined up by the potential in its layer. Every functional's start, top and end were solved with a search for lower electronic states. This is one step at one site of one model, and another mechanism can be lower. The energies have no vibrations, tunnelling or temperature.", "known_errors": "Against 10 measured activation energies of H₂'s reaction with dangling bonds and of the H's loss, with zero-point terms, HSE06 was 0.35 eV off on average (16% of their size). That missed our marks, but beat predicting no change between like cases. The others' mean misses were: HISS 0.36 eV (17%), r²SCAN 0.39 eV (18%). At the Si and Ge of a channel, its barriers counted from H₂ in the gas were on average 0.33 eV too low (21%), and its energies to free an H atom 0.48 eV too high (18%). Some of the measured barriers count from H₂ dissolved in the oxide, which could move that first error by 0.1 eV (6%) either way. Those are all in Si, SiGe, SiC or SiO₂, and no other material's, passivant's or step's energy was checked. In 162 cases drawn at random, a wider search from another seed found a top over 0.1 eV lower in r²SCAN for 11, by up to 1.05 eV (65% of its barrier). In 124 cases, VASP's r²SCAN barrier on the same structures differed by 0.01 eV on average (0.9%).", "notes": ["In HSE06 the program warned that an end may lie above its minimum, which would make the barrier from it too low.", "In HSE06 and r²SCAN an atom over 5 Å away moves by over 0.4 Å between the ends, so the energies may include a change in the stack itself.", "The two paths differ in whether In25–O65 and In5–O260 change, so some of the functionals' spread may come from that."], "conventions": "The reaction energy is the end's less the start's. Each is this route's own local minimum, with the reactants or the products side by side, and their lowest form can lie well under it. Atoms keep their numbers in the clean stack, but for added ones and the site's own H, which follow those, and z runs across the layers. Each near atom is given in one periodic image, so a bond may cross the cell's edge. An IAO charge is an atom's charge in our DFT code's intrinsic atomic orbitals. This thin cell's gap is wider than the bulk's, so it can hold a carrier on atoms that it would leave in a thick layer.", "bonds_in_HSE06": {"broken": ["In5–O195", "In9–O218", "O65–H261"], "formed": ["In25–O65", "O118–H261", "Hf144–O195"]}, "barrier_eV": {"HSE06": 0.36, "HISS": 0.45, "r²SCAN": 0.32}, "reverse_barrier_eV": {"HSE06": 0.02, "HISS": 0.03, "r²SCAN": 0.04}, "reaction_energy_eV": {"HSE06": 0.34, "HISS": 0.43, "r²SCAN": 0.28}, "agreement_of_the_functionals": {"spread_of_the_barrier": "0.13 eV, or 36% of HSE06's barrier", "all_give_the_reaction_energy_one_sign": true}, "paths": {"HSE06": {"distance_along_it_angstrom": [0.0, 0.3, 0.65, 1.0, 1.31, 1.73, 2.09], "uncorrected_energy_eV": [0.0, 0.02, 0.11, 0.36, 0.32, 0.33, 0.33], "lengths_angstrom": {"In5–O195": [2.38, 2.4, 2.43, 2.44, 2.47, 2.84, 3.19], "In9–O218": [2.35, 2.38, 2.45, 2.52, 2.62, 2.73, 2.82], "In25–O65": [2.64, 2.52, 2.37, 2.3, 2.28, 2.28, 2.27], "O65–H261": [0.98, 0.99, 1.02, 1.32, 1.64, 1.69, 1.66], "O118–H261": [1.88, 1.74, 1.53, 1.14, 1.01, 1.0, 1.0], "Hf144–O195": [3.09, 3.09, 3.09, 3.08, 3.07, 2.84, 2.6]}}, "r²SCAN": {"distance_along_it_angstrom": [0.0, 0.26, 0.62, 0.91, 1.18, 1.47, 1.8], "uncorrected_energy_eV": [0.0, 0.02, 0.05, 0.08, 0.15, 0.3, 0.26], "lengths_angstrom": {"In5–O195": [2.41, 2.57, 2.91, 3.13, 3.19, 3.19, 3.23], "In5–O260": [3.09, 2.95, 2.73, 2.57, 2.5, 2.48, 2.45], "In9–O218": [2.38, 2.43, 2.48, 2.58, 2.69, 2.75, 2.85], "O65–H261": [0.99, 0.99, 0.99, 1.0, 1.05, 1.3, 1.63], "O118–H261": [1.82, 1.76, 1.74, 1.66, 1.48, 1.16, 1.02], "Hf144–O195": [3.08, 2.99, 2.75, 2.62, 2.59, 2.59, 2.58]}}}, "hydrogen's_vibrations_in_r²SCAN": {"moving_atoms_with_all_others_held": ["H261"], "harmonic_modes_per_cm": {"start": [967, 1020, 3206], "top": ["387i", 1396, 1523], "end": [1019, 1222, 2686]}, "zero_point_energy_to_add_eV": {"barrier": {"H": -0.141, "D": -0.1}, "reverse_barrier": {"H": -0.124, "D": -0.088}, "reaction_energy": {"H": -0.016, "D": -0.012}}}, "rates": {"about": "Estimates as (kT/h) exp(−barrier/kT), with any zero-point term above, and with no entropy or tunnelling. They are for atoms that already lie as at that end, so the supply of a reactant isn't in them. A barrier under 0.15 eV has none, nor has a path with no top between its ends, or an end that is held or that lies over a dip. The isotope ratio is from the harmonic partition functions of the modes above. An error of 0.1 eV is a factor of 18 at 125 °C, and of 6 at 400 °C.", "forward at 125 °C": {"log10_per_second": {"HSE06": 10.1, "HISS": 9.0, "r²SCAN": 10.7}, "spread_in_decades": 1.7, "rate_over_that_with_D_for_every_moving_H": 3.6}, "forward at 400 °C": {"log10_per_second": {"HSE06": 11.5, "HISS": 10.8, "r²SCAN": 11.8}, "spread_in_decades": 1.0, "rate_over_that_with_D_for_every_moving_H": 2.3}}, "electrons_in_HSE06": {"gap of amorphous In₃GaZn₂O₈, eV": 2.26, "start": {"iao_charges": {"H261": 0.36, "O65": -0.75, "O118": -0.95}}, "top": {"iao_charges": {"H261": 0.34, "O65": -0.81, "O118": -0.85}}, "end": {"iao_charges": {"H261": 0.36, "O65": -0.85, "O118": -0.81}}}, "ends_in_HSE06": {"start": [{"atom": "H261", "bonds_angstrom": {"O65": 0.978}}, {"atom": "O65", "bonds_angstrom": {"H261": 0.978, "Ga17": 1.87, "In9": 2.312}, "bond_angles_degrees": [96.8, 101.6, 122.1]}, {"atom": "O118", "bonds_angstrom": {"Ga16": 1.882, "Zn56": 1.966, "In6": 2.093}, "bond_angles_degrees": [115.3, 116.3, 121.1]}], "end": [{"atom": "H261", "bonds_angstrom": {"O118": 1.005}}, {"atom": "O65", "bonds_angstrom": {"Ga17": 1.828, "In9": 2.204, "In25": 2.275}, "bond_angles_degrees": [93.0, 114.5, 150.3]}, {"atom": "O118", "bonds_angstrom": {"H261": 1.005, "Ga16": 2.0, "Zn56": 2.093, "In6": 2.245}, "bond_angles_degrees": [85.5, 90.0, 112.7, 117.7, 118.6, 123.3]}]}, "near_atoms_in_HSE06_angstrom": {"start": {"H261": [0.02, 0.35, 0.59], "O118": [-0.33, -0.92, -0.76], "O65": [0.51, 0.94, 1.2], "Ga16": [1.19, -1.75, -0.02], "Zn56": [-1.95, -0.94, 0.35], "Ga17": [2.09, 1.23, 0.24], "In25": [-0.66, 2.55, -0.54], "O122": [2.55, -0.47, -0.3], "O116": [-2.41, 1.0, -0.09], "O260": [0.69, -2.06, 1.72], "O83": [-1.7, -0.39, 2.25], "O245": [1.29, 2.2, -1.09], "In9": [0.42, -0.43, 3.05], "In6": [-0.66, -0.89, -2.82], "O66": [-1.25, 3.19, 1.34], "O123": [1.64, -3.29, -0.89], "O93": [-2.93, -1.04, -2.65], "O121": [2.79, 0.24, 3.01], "Zn48": [-0.15, 2.92, 2.9], "O236": [3.33, 2.4, 0.83], "O203": [-0.11, -2.79, -3.28], "O132": [0.11, 1.32, 4.11], "O218": [-0.85, -2.08, 4.13], "In5": [1.6, -2.99, 4.59], "O195": [0.42, -3.54, 6.58], "Hf144": [-2.23, -4.56, 7.81]}, "top, those over 0.1 Å from the start": {"H261": [0.0, 0.0, 0.0], "O118": [-0.28, -0.86, -0.68], "O65": [0.4, 0.85, 0.93], "Ga16": [1.29, -1.79, 0.04], "In25": [-0.61, 2.4, -0.45], "O245": [1.37, 2.28, -1.12], "In9": [0.42, -0.35, 2.93]}, "end, those over 0.1 Å from the start": {"H261": [-0.04, -0.1, -0.2], "O118": [-0.26, -0.96, -0.68], "O65": [0.44, 0.95, 0.98], "Ga16": [1.36, -1.81, 0.13], "Zn56": [-2.02, -0.95, 0.45], "In25": [-0.58, 2.42, -0.43], "O260": [0.82, -2.07, 1.88], "O245": [1.39, 2.28, -1.12], "In9": [0.46, -0.19, 2.87], "O218": [-0.94, -2.25, 4.19], "In5": [1.57, -2.81, 4.15], "O195": [0.09, -3.64, 6.84]}}, "run_times": ["r²SCAN relaxation in our DFT code (260 atoms): 135 s on 16 vCPUs (AMD EPYC).", "r²SCAN single point with a search for lower states in our DFT code, 4 runs (260 to 261 atoms): 209 to 272 s each on 32 vCPUs (AMD EPYC, Intel Xeon).", "sketches of the reaction's routes from a model of springs: 6 s on 2 vCPUs (AMD EPYC).", "searches for saddles and their ends with a learned potential, and not DFT (261 atoms): 13 s on one shared H100.", "r²SCAN single point in our DFT code, 2 runs (261 atoms): 100 to 101 s each on 16 vCPUs (AMD EPYC).", "r²SCAN relaxation of a reaction's end in our DFT code, 2 runs (261 atoms): 249 to 354 s each on 16 vCPUs (AMD EPYC).", "r²SCAN elastic band in our DFT code (261 atoms): 765 s on 32 vCPUs (AMD EPYC).", "HSE06 relaxation in our DFT code (260 atoms): 35 s on one H200.", "HSE06 single point with a search for lower states in our DFT code (260 atoms): 1,199 s on 32 vCPUs (AMD EPYC).", "HSE06 relaxation of a reaction's end in our DFT code, 2 runs (261 atoms): 21 to 26 s each on one H200.", "HSE06 elastic band in our DFT code (261 atoms): 123 s on one H100.", "HSE06 single point with a search for lower states in our DFT code, 3 runs (261 atoms): 65 to 67 s each on one H100.", "HISS single point with a search for lower states in our DFT code, 2 runs (261 atoms): 83 to 89 s each on one H100.", "HISS single point with a search for lower states in our DFT code (260 atoms): 1,479 s on 32 vCPUs (AMD EPYC).", "HISS single point with a search for lower states in our DFT code (261 atoms): 85 s on one H200.", "r²SCAN displacements of hydrogen in our DFT code, 3 runs (261 atoms): 346 to 425 s each on 16 vCPUs (AMD EPYC)."]}